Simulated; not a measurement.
{"series": "Single impacts of Cl at 25 eV on a monolayer of MoS₂, along the normal", "what_changes": "the aim", "about": "These values are gathered from the members' own records, and the series may have further members that aren't given here. A pair of members is compared in the methods that have both. The methods disagree on it if two put it in opposite orders, each by more than any stated margin, and it's otherwise too close to tell if one is within that margin. Signs are counted likewise. A percentage is null where the mean size is within the margin. Agreement between methods doesn't show that they're right.", "quantities": [{"quantity": "the share of its energy that the projectile takes away, in %", "methods_and_checks": ["Each value is from one trajectory of a neutral atom into a slab at rest, by Born–Oppenheimer dynamics in VASP in the functional that is named. It hasn't been checked against measurements. The periodic cells are small, which can change what leaves and the damage. Such cells were tested against much larger ones with Ar, on a learned potential. Where either cell lost an atom off its top, both lost as many in about 70%. The counts of broken bonds differed by 28% of their mean. Bonds are judged by distance."], "members": [{"member": "a point 0.1 Å from the highest Mo atom", "note": "In r²SCAN: The Cl is reflected, but lacks 0.30 eV along the normal to get away, and so would fall back, which wasn't followed. Knocked off the top: S. Once relaxed, the slab's remaining atoms are within 0.1 Å of their places, and no bond between them is broken or new. Its own record lists a doubt.", "r²SCAN": 0.0}, {"member": "point 1 of an evenly scattered sequence", "note": "In r²SCAN: The Cl stays, and once relaxed lies 2.4 Å above the host's top, bonded to 1 S (2.45 Å). Nothing leaves within 700 fs. Once relaxed, the slab's remaining atoms are within 0.1 Å of their places, and no bond between them is broken or new. Its own record lists a doubt.", "r²SCAN": 0.0}]}, {"quantity": "the projectile's greatest depth beneath the host's highest atom, in Å", "methods_and_checks": ["Each value is from one trajectory of a neutral atom into a slab at rest, by Born–Oppenheimer dynamics in VASP in the functional that is named. It hasn't been checked against measurements."], "members": [{"member": "a point 0.1 Å from the highest Mo atom", "note": "Its own record lists a doubt.", "r²SCAN": 0.03}, {"member": "point 1 of an evenly scattered sequence", "note": "Its own record lists a doubt.", "r²SCAN": 1.39}]}, {"quantity": "the greatest kinetic energy of any of the slab's atoms, in eV", "methods_and_checks": ["Each value is from one trajectory of a neutral atom into a slab at rest, by Born–Oppenheimer dynamics in VASP in the functional that is named. It hasn't been checked against measurements."], "members": [{"member": "a point 0.1 Å from the highest Mo atom", "note": "Its own record lists a doubt.", "r²SCAN": 7.13}, {"member": "point 1 of an evenly scattered sequence", "note": "Its own record lists a doubt.", "r²SCAN": 4.36}]}, {"quantity": "the potential energy at the step with the greatest force on the projectile, in eV", "methods_and_checks": ["Single points in VASP on structures from one r²SCAN trajectory for each member, counted from the slab at rest and the projectile far away. All the methods share those structures, and what an impact leaves is partly chance, so their agreement doesn't make a jump between members a trend. No such energy has been checked against a measurement."], "members": [{"member": "a point 0.1 Å from the highest Mo atom", "note": "Its own record lists a doubt.", "r²SCAN": 17.68, "r²SCAN+rVV10": 17.48, "PBEsol": 16.05, "RPBE": 18.02}, {"member": "point 1 of an evenly scattered sequence", "note": "Its own record lists a doubt.", "r²SCAN": 9.84, "r²SCAN+rVV10": 9.65, "PBEsol": 8.73, "RPBE": 10.25}], "agreement": {"margin": 0.2, "all methods": {"on_each_member's_sign": {"agree": 2, "disagree": 0}, "on_each_pair's_order": {"agree": 1, "disagree": 0}}, "r²SCAN+rVV10 against r²SCAN": {"on_each_member's_sign": {"agree": 2, "disagree": 0}, "on_each_pair's_order": {"agree": 1, "disagree": 0}, "mean_difference": -0.195, "mean_absolute_difference_as_percent_of_the_mean_size": 1.4, "mean_absolute_difference_in_changes_between_members_as_percent_of_their_mean_size": 0.1}, "PBEsol against r²SCAN": {"on_each_member's_sign": {"agree": 2, "disagree": 0}, "on_each_pair's_order": {"agree": 1, "disagree": 0}, "mean_difference": -1.37, "mean_absolute_difference_as_percent_of_the_mean_size": 10.0, "mean_absolute_difference_in_changes_between_members_as_percent_of_their_mean_size": 6.6}, "RPBE against r²SCAN": {"on_each_member's_sign": {"agree": 2, "disagree": 0}, "on_each_pair's_order": {"agree": 1, "disagree": 0}, "mean_difference": 0.375, "mean_absolute_difference_as_percent_of_the_mean_size": 2.7, "mean_absolute_difference_in_changes_between_members_as_percent_of_their_mean_size": 0.9}}}]}